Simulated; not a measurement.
{"formula": "Ba2PdZn", "space_group": "R3m", "property": "orbital make-up of the electronic states", "method": {"name": "r²SCAN+rVV10, with Löwdin's projections of the states", "program": "our DFT code", "known_error": "In our tests on 61 crystals, our DFT code and VASP agreed within 0.05 eV on a centre and 1 point on a share nine times in ten, but another choice of orbitals often changes a share by 10 to 60% of itself, and typically moves a centre by 0.1 eV, or by 0.3 for an early metal's d and 0.7 for a metal's p."}, "notes": ["Our DFT code projects the states on free atoms' orbitals, made orthogonal by Löwdin's method, and our own script averages over energy, so counts and shares are approximate.", "A shell's centre is the mean energy of the middle 80% of its filled states, over all its element's atoms, and its marks are the means around their 10% and 90% points. Its count includes its share of the bonds, so a formally empty shell has one too.", "In our tests against measurement (in arXiv:1505.05245 and arXiv:2007.11150), r²SCAN put the d states of Zn and Cd 1.6 to 3.2 eV too high.", "Energies are from the Fermi level, and states are counted down to −12 eV, or −17 for Ba 5p and Zn 3d. A shell may have gaps between its marks, so its centre is a mean and needn't be a level. Weight in a distant band can pull a mark far out, and the centre too.", "Densities of states are of both spins, and are converged to about 5%, except beside narrow peaks and in dips. Those at the Fermi level are averaged over about 0.1 eV, so beside a steep edge they take in its tail.", "The rest of the states lies in shells that aren't named, such as most elements' outer s, or in no orbital, as between the atoms. Most metals' empty p shells aren't projected on, so their neighbours' counts and shares take in part of that weight.", "The empty d shell of Ba is projected on for the shares, and not for the counts.", "The d shell of Ba is wide enough to take in part of the neighbours' states, so its weight at the Fermi level can be too high.", "These states are calculated without spin–orbit coupling, which would split Ba 5p."], "structure": {"cell": {"a": 4.526, "c": 25.077}, "sites": [["Ba", "3a", 0, 0, 0], ["Ba", "3a", 0, 0, 0.169], ["Pd", "3a", 0, 0, 0.4174], ["Zn", "3a", 0, 0, 0.7512]], "relaxed_in": "r²SCAN+rVV10", "starting_structure": "a calculated one from the Open Quantum Materials Database"}, "values": {"filled_shells": {"Ba 5p": {"electrons_per_atom": 6.0, "centre_eV": -14.34, "lower_mark_eV": -14.5, "upper_mark_eV": -14.2}, "Pd 4d": {"electrons_per_atom": 9.7, "centre_eV": -3.01, "lower_mark_eV": -3.8, "upper_mark_eV": -2.5}, "Zn 3d": {"electrons_per_atom": 10.0, "centre_eV": -7.46, "lower_mark_eV": -7.5, "upper_mark_eV": -7.4}}, "states_at_the_fermi_level_per_eV_per_atom": 0.57, "mean_states_per_eV_per_atom_in_ranges_from_the_fermi_level": {"−1.5 to 0 eV": 0.48, "−0.3 to 0 eV": 0.62, "0 to 0.3 eV": 1.05, "0 to 1.5 eV": 1.25}, "shares_at_the_fermi_level_percent": {"Ba 5d": 63, "Pd 4d": 5, "the rest": 32}, "states_at_the_fermi_level_per_eV_per_atom_of_its_element": {"Ba 5d": 0.72, "Pd 4d": 0.12, "Zn 3d": 0.005}}, "ground_state": {"method": "r²SCAN+rVV10", "program": "our DFT code", "energy_above_hull_meV_per_atom": 0, "magnetic_order": "none"}, "notes_on_the_results": {"notes": ["Within 1.5 eV of the Fermi level the density of states, per eV and atom and averaged over about 0.1 eV, is highest (2.21) at +1.15 eV. Within 1.5 eV of the Fermi level it is lowest (0.12) at −0.85 eV."]}, "run_times": {"this_property": ["Our DFT code, r²SCAN+rVV10 single point with density of states, 2 runs (4 atoms, 9×9×9 k-mesh, 17×17×17 k-mesh for the density of states): 29 to 38 s each on 16 vCPUs (AMD EPYC).", "Of these, the runs added for the analysis of the shells (methods run: r²SCAN+rVV10) used 10 vCPU-minutes.", "Of these, the runs added for the analysis of the Fermi level (methods run: r²SCAN+rVV10) used 7.7 vCPU-minutes.", "A calculation may also rest on runs that weren't added for it."]}}